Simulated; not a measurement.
{"material": "Al₀.₉₃₇₅Ga₀.₀₆₂₅P₀.₀₆₂₅Sb₀.₉₃₇₅/MgS₀.₄₃₇₅Se₀.₀₆₂₅Te₀.₅ on AlSb(110)", "family": "junctions between semiconductors of different families", "design": {"substrate": "AlSb", "face": "110", "first": "Al0.9375Ga0.0625P0.0625Sb0.9375", "second": "MgS0.4375Se0.0625Te0.5"}, "junction": "Al₀.₉₃₇₅Ga₀.₀₆₂₅P₀.₀₆₂₅Sb₀.₉₃₇₅/MgS₀.₄₃₇₅Se₀.₀₆₂₅Te₀.₅ on AlSb(110)", "substrate": "AlSb", "face": "110", "method": "VASP. Each layer is strained to the substrate's lattice and relaxed in r²SCAN+rVV10. Its band edges are HSE06's, plus the shift that spin–orbit coupling gives the valence edge in r²SCAN. A superlattice of the two, relaxed in r²SCAN, lines them up. An alloy's conduction edge is the centre of its lowest unfolded valley. Its valence edge comes from the centre of its cell's three top levels, split again by the standard three-band formula, with its parents' calculated splitting under this strain and the cell's own strength of spin–orbit coupling.", "check_against_measurements": {"summary": "Against 14 measured junctions between families, the barrier for holes missed by 0.38 eV on average and by up to 0.75. Ten have germanium or its tin alloy as one side, six of them from one laboratory, and all ten steps came out too large in size. Only two join a III–V to a II–VI, and both came out about 0.2 eV too small. The other two, with silicon and copper chloride, came out 0.6 eV too small, and silicon-rich layers were left out of these rules after that was seen. Ten were measured on (001), where the offset depends on the interface's make-up, and all were calculated on (110). Barriers for electrons missed by 0.34 on average, their changes were no better than predicting none, and the gaps weren't scored.", "properties": {"barrier for holes": {"bar": "missed, with values 0.38 eV off on average against a bar of 0.34, though its error in a change is 0.17 where predicting no change has 0.49", "least_change_taken_as_resolved": "0.65 eV"}}, "failed": {"barrier for electrons": "an error in a change of 0.34 eV, against a bar of 0.17 and 0.33 for predicting no change"}}, "limits": "The atoms are at rest and the interfaces abrupt. Each layer is taken as coherent and uniform, whether or not it could be grown so. This method's gaps are mostly too small, by up to about 0.3 eV in cubic III–V compounds, 0.5 in cubic II–VI ones and 0.9 in ZnO, so it can close a narrow gap that is really open. Real interfaces between families mix and dope each other, which is left out. Against the centre of the top levels in cells of 256 atoms, in r²SCAN without spin–orbit coupling, an alloy's valence edge was mostly within 0.04 eV, but up to 0.12 too low in alloys of very unlike anions, whose highest, partly localised level lay up to 0.18 above it. The small cell also mixes the valleys, so the conduction edge can lie 0.3 eV above the cell's lowest level, and is then uncertain by about 0.1.", "definition": "A barrier is the step in energy that a carrier meets in passing from the first layer into the second, as the mean of the superlattice's two interfaces. For electrons it is the second layer's conduction edge less the first's, and for holes the first layer's valence edge less the second's.", "barriers_eV": {"HSE06": {"electrons": -0.249, "holes": 1.376}, "HSE06 with spin–orbit coupling": {"electrons": -0.249, "holes": 1.44}}, "alignment_as_calculated": "of type II, with electrons in the second layer and holes in the first, whose edges lie 1.21 eV apart, though its smaller barrier is near enough to zero for the method's error to change the type", "first_layer": {"material": "Al0.9375Ga0.0625P0.0625Sb0.9375", "cell": "one special quasirandom structure of 32 atoms", "unstrained_a_by_Vegards_law_A": 6.117, "mean_strain_in_plane_percent": 0.78, "strain_along_growth_axis_percent": -0.45, "mean_tensile_stress_in_plane_GPa": 1.0, "mean_bond_lengths_A": {"Al–P": 2.457, "Al–Sb": 2.675, "Ga–Sb": 2.652}, "band_gap_eV": {"HSE06": 1.629, "HSE06 with spin–orbit coupling": 1.458}, "HSE06_valleys_above_conduction_edge_eV": {"Δ": [0.0, 0.0, 0.01], "X": [0.0, 0.0, 0.0], "L": [0.08, 0.08, 0.19, 0.17], "Γ": [0.32]}, "splitting_of_top_two_valence_bands_from_its_parents_under_this_strain_eV": 0.064, "small_cells_own_highest_level_above_the_valence_edge_eV": 0.005, "structure_before_relaxing": {"cell_A": [[8.719, 0.0, 0.0], [0.0, 12.33, 0.0], [0.0, 0.0, 8.61]], "symbols": ["Al", "P", "Al", "Sb", "Al", "Sb", "Al", "Sb", "Al", "Sb", "Ga", "Sb", "Al", "Sb", "Al", "Sb", "Al", "Sb", "Al", "Sb", "Al", "Sb", "Al", "Sb", "Al", "Sb", "Al", "Sb", "Al", "Sb", "Al", "Sb"], "positions_A": [[0.0, 0.0, 1.076], [0.0, 1.541, 3.229], [2.18, 3.082, 3.229], [2.18, 4.624, 1.076], [0.0, 0.0, 5.381], [0.0, 1.541, 7.534], [2.18, 3.082, 7.534], [2.18, 4.624, 5.381], [0.0, 6.165, 1.076], [0.0, 7.706, 3.229], [2.18, 9.248, 3.229], [2.18, 10.789, 1.076], [0.0, 6.165, 5.381], [0.0, 7.706, 7.534], [2.18, 9.248, 7.534], [2.18, 10.789, 5.381], [4.359, 0.0, 1.076], [4.359, 1.541, 3.229], [6.539, 3.082, 3.229], [6.539, 4.624, 1.076], [4.359, 0.0, 5.381], [4.359, 1.541, 7.534], [6.539, 3.082, 7.534], [6.539, 4.624, 5.381], [4.359, 6.165, 1.076], [4.359, 7.706, 3.229], [6.539, 9.248, 3.229], [6.539, 10.789, 1.076], [4.359, 6.165, 5.381], [4.359, 7.706, 7.534], [6.539, 9.248, 7.534], [6.539, 10.789, 5.381]]}, "structure_after_relaxing": {"cell_A": [[8.719, 0.0, 0.0], [0.0, 12.33, 0.0], [0.0, 0.0, 8.611]], "symbols": ["Al", "P", "Al", "Sb", "Al", "Sb", "Al", "Sb", "Al", "Sb", "Ga", "Sb", "Al", "Sb", "Al", "Sb", "Al", "Sb", "Al", "Sb", "Al", "Sb", "Al", "Sb", "Al", "Sb", "Al", "Sb", "Al", "Sb", "Al", "Sb"], "positions_A": [[0.002, 0.122, 1.235], [-0.0, 1.545, 3.229], [2.024, 2.948, 3.23], [2.154, 4.584, 1.109], [0.002, 0.121, 5.224], [0.003, 1.531, 7.535], [2.171, 3.075, 7.535], [2.154, 4.584, 5.351], [0.003, 6.157, 1.078], [0.007, 7.719, 3.229], [2.179, 9.248, 3.228], [2.148, 10.832, 1.107], [0.003, 6.157, 5.38], [-0.0, 7.714, 7.535], [2.157, 9.28, 7.534], [2.148, 10.831, 5.35], [4.358, -0.008, 1.089], [4.36, 1.561, 3.23], [6.695, 2.949, 3.23], [6.564, 4.588, 1.11], [4.358, -0.008, 5.369], [4.357, 1.542, 7.535], [6.548, 3.075, 7.535], [6.564, 4.588, 5.349], [4.356, 6.122, 1.101], [4.351, 7.718, 3.229], [6.539, 9.25, 3.23], [6.571, 10.84, 1.102], [4.356, 6.122, 5.357], [4.359, 7.711, 7.535], [6.562, 9.283, 7.535], [6.571, 10.84, 5.358]]}}, "second_layer": {"material": "MgS0.4375Se0.0625Te0.5", "cell": "one special quasirandom structure of 32 atoms", "unstrained_a_by_Vegards_law_A": 6.067, "mean_strain_in_plane_percent": 1.62, "strain_along_growth_axis_percent": -1.49, "mean_tensile_stress_in_plane_GPa": 1.6, "mean_bond_lengths_A": {"Mg–S": 2.506, "Mg–Se": 2.594, "Mg–Te": 2.785}, "band_gap_eV": {"HSE06": 2.756, "HSE06 with spin–orbit coupling": 2.649}, "HSE06_valleys_above_conduction_edge_eV": {"Γ": [0.0], "X": [0.51, 0.51, 0.49], "Δ": [0.68, 0.68, 0.63], "L": [1.21, 1.21, 1.34, 1.34]}, "splitting_of_top_two_valence_bands_from_its_parents_under_this_strain_eV": 0.113, "small_cells_own_highest_level_above_the_valence_edge_eV": 0.063, "structure_before_relaxing": {"cell_A": [[8.719, 0.0, 0.0], [0.0, 12.33, 0.0], [0.0, 0.0, 8.498]], "symbols": ["Mg", "S", "Mg", "Te", "Mg", "Se", "Mg", "Te", "Mg", "S", "Mg", "Te", "Mg", "Te", "Mg", "S", "Mg", "S", "Mg", "Te", "Mg", "Te", "Mg", "S", "Mg", "Te", "Mg", "S", "Mg", "Te", "Mg", "S"], "positions_A": [[0.0, 0.0, 1.062], [0.0, 1.541, 3.187], [2.18, 3.082, 3.187], [2.18, 4.624, 1.062], [0.0, 0.0, 5.311], [0.0, 1.541, 7.436], [2.18, 3.082, 7.436], [2.18, 4.624, 5.311], [0.0, 6.165, 1.062], [0.0, 7.706, 3.187], [2.18, 9.248, 3.187], [2.18, 10.789, 1.062], [0.0, 6.165, 5.311], [0.0, 7.706, 7.436], [2.18, 9.248, 7.436], [2.18, 10.789, 5.311], [4.359, 0.0, 1.062], [4.359, 1.541, 3.187], [6.539, 3.082, 3.187], [6.539, 4.624, 1.062], [4.359, 0.0, 5.311], [4.359, 1.541, 7.436], [6.539, 3.082, 7.436], [6.539, 4.624, 5.311], [4.359, 6.165, 1.062], [4.359, 7.706, 3.187], [6.539, 9.248, 3.187], [6.539, 10.789, 1.062], [4.359, 6.165, 5.311], [4.359, 7.706, 7.436], [6.539, 9.248, 7.436], [6.539, 10.789, 5.311]]}, "structure_after_relaxing": {"cell_A": [[8.719, 0.0, 0.0], [0.0, 12.33, 0.0], [0.0, 0.0, 8.452]], "symbols": ["Mg", "S", "Mg", "Te", "Mg", "Se", "Mg", "Te", "Mg", "S", "Mg", "Te", "Mg", "Te", "Mg", "S", "Mg", "S", "Mg", "Te", "Mg", "Te", "Mg", "S", "Mg", "Te", "Mg", "S", "Mg", "Te", "Mg", "S"], "positions_A": [[-0.172, 0.111, 1.154], [-0.062, 1.457, 3.242], [2.179, 2.664, 3.187], [2.119, 4.534, 1.122], [-0.009, -0.073, 5.207], [-0.073, 1.411, 7.344], [2.043, 2.878, 7.38], [2.125, 4.571, 5.214], [-0.001, 6.353, 1.253], [-0.08, 7.823, 3.241], [1.966, 9.24, 3.354], [2.15, 10.902, 1.127], [-0.214, 6.156, 5.1], [-0.058, 7.833, 7.339], [2.176, 9.469, 7.187], [2.127, 10.907, 5.188], [4.575, -0.02, 1.265], [4.422, 1.443, 3.243], [6.54, 2.849, 3.352], [6.598, 4.543, 1.128], [4.366, -0.2, 5.097], [4.434, 1.438, 7.346], [6.687, 3.099, 7.21], [6.593, 4.536, 5.204], [4.356, 6.159, 1.044], [4.393, 7.839, 3.223], [6.703, 9.415, 3.182], [6.606, 10.891, 1.14], [4.564, 5.972, 5.266], [4.429, 7.855, 7.323], [6.557, 9.666, 7.383], [6.587, 10.897, 5.196]]}}, "superlattice_before_relaxing": {"cell_A": [[8.719, 0.0, 0.0], [0.0, 12.33, 0.0], [0.0, 0.0, 34.128]], "symbols": ["Al", "P", "Al", "Sb", "Al", "Sb", "Al", "Sb", "Al", "Sb", "Ga", "Sb", "Al", "Sb", "Al", "Sb", "Al", "Sb", "Al", "Sb", "Al", "Sb", "Al", "Sb", "Al", "Sb", "Al", "Sb", "Al", "Sb", "Al", "Sb", "Al", "P", "Al", "Sb", "Al", "Sb", "Al", "Sb", "Al", "Sb", "Ga", "Sb", "Al", "Sb", "Al", "Sb", "Al", "Sb", "Al", "Sb", "Al", "Sb", "Al", "Sb", "Al", "Sb", "Al", "Sb", "Al", "Sb", "Al", "Sb", "Mg", "S", "Mg", "Te", "Mg", "Se", "Mg", "Te", "Mg", "S", "Mg", "Te", "Mg", "Te", "Mg", "S", "Mg", "S", "Mg", "Te", "Mg", "Te", "Mg", "S", "Mg", "Te", "Mg", "S", "Mg", "Te", "Mg", "S", "Mg", "S", "Mg", "Te", "Mg", "Se", "Mg", "Te", "Mg", "S", "Mg", "Te", "Mg", "Te", "Mg", "S", "Mg", "S", "Mg", "Te", "Mg", "Te", "Mg", "S", "Mg", "Te", "Mg", "S", "Mg", "Te", "Mg", "S"], "positions_A": [[0.002, 0.122, 1.235], [8.719, 1.545, 3.229], [2.024, 2.948, 3.23], [2.154, 4.584, 1.109], [0.002, 0.121, 5.224], [0.003, 1.531, 7.535], [2.171, 3.075, 7.535], [2.154, 4.584, 5.351], [0.003, 6.157, 1.078], [0.007, 7.719, 3.229], [2.179, 9.248, 3.228], [2.148, 10.832, 1.107], [0.003, 6.157, 5.38], [8.718, 7.714, 7.535], [2.157, 9.28, 7.534], [2.148, 10.831, 5.35], [4.358, 12.322, 1.089], [4.36, 1.561, 3.23], [6.695, 2.949, 3.23], [6.564, 4.588, 1.11], [4.358, 12.322, 5.369], [4.357, 1.542, 7.535], [6.548, 3.075, 7.535], [6.564, 4.588, 5.349], [4.356, 6.122, 1.101], [4.351, 7.718, 3.229], [6.539, 9.25, 3.23], [6.571, 10.84, 1.102], [4.356, 6.122, 5.357], [4.359, 7.711, 7.535], [6.562, 9.283, 7.535], [6.571, 10.84, 5.358], [0.002, 0.122, 9.846], [8.719, 1.545, 11.841], [2.024, 2.948, 11.841], [2.154, 4.584, 9.72], [0.002, 0.121, 13.835], [0.003, 1.531, 16.146], [2.171, 3.075, 16.147], [2.154, 4.584, 13.962], [0.003, 6.157, 9.69], [0.007, 7.719, 11.841], [2.179, 9.248, 11.839], [2.148, 10.832, 9.718], [0.003, 6.157, 13.992], [8.718, 7.714, 16.146], [2.157, 9.28, 16.146], [2.148, 10.831, 13.961], [4.358, 12.322, 9.701], [4.36, 1.561, 11.841], [6.695, 2.949, 11.841], [6.564, 4.588, 9.722], [4.358, 12.322, 13.981], [4.357, 1.542, 16.146], [6.548, 3.075, 16.146], [6.564, 4.588, 13.96], [4.356, 6.122, 9.713], [4.351, 7.718, 11.841], [6.539, 9.25, 11.841], [6.571, 10.84, 9.713], [4.356, 6.122, 13.969], [4.359, 7.711, 16.147], [6.562, 9.283, 16.147], [6.571, 10.84, 13.969], [8.547, 0.111, 18.377], [8.656, 1.457, 20.464], [2.179, 2.664, 20.409], [2.119, 4.534, 18.345], [8.709, 12.257, 22.429], [8.646, 1.411, 24.567], [2.043, 2.878, 24.603], [2.125, 4.571, 22.437], [8.717, 6.353, 18.475], [8.639, 7.823, 20.464], [1.966, 9.24, 20.577], [2.15, 10.902, 18.35], [8.505, 6.156, 22.323], [8.66, 7.833, 24.561], [2.176, 9.469, 24.41], [2.127, 10.907, 22.411], [4.575, 12.31, 18.488], [4.422, 1.443, 20.465], [6.54, 2.849, 20.575], [6.598, 4.543, 18.35], [4.366, 12.13, 22.32], [4.434, 1.438, 24.569], [6.687, 3.099, 24.433], [6.593, 4.536, 22.426], [4.356, 6.159, 18.267], [4.393, 7.839, 20.445], [6.703, 9.415, 20.404], [6.606, 10.891, 18.363], [4.564, 5.972, 22.489], [4.429, 7.855, 24.545], [6.557, 9.666, 24.606], [6.587, 10.897, 22.419], [8.547, 0.111, 26.829], [8.656, 1.457, 28.917], [2.179, 2.664, 28.862], [2.119, 4.534, 26.798], [8.709, 12.257, 30.882], [8.646, 1.411, 33.019], [2.043, 2.878, 33.055], [2.125, 4.571, 30.889], [8.717, 6.353, 26.928], [8.639, 7.823, 28.916], [1.966, 9.24, 29.029], [2.15, 10.902, 26.802], [8.505, 6.156, 30.776], [8.66, 7.833, 33.014], [2.176, 9.469, 32.863], [2.127, 10.907, 30.864], [4.575, 12.31, 26.94], [4.422, 1.443, 28.918], [6.54, 2.849, 29.028], [6.598, 4.543, 26.803], [4.366, 12.13, 30.772], [4.434, 1.438, 33.022], [6.687, 3.099, 32.885], [6.593, 4.536, 30.879], [4.356, 6.159, 26.72], [4.393, 7.839, 28.898], [6.703, 9.415, 28.857], [6.606, 10.891, 26.815], [4.564, 5.972, 30.942], [4.429, 7.855, 32.998], [6.557, 9.666, 33.058], [6.587, 10.897, 30.871]]}, "superlattice_after_relaxing": {"cell_A": [[8.719, 0.0, 0.0], [0.0, 12.33, 0.0], [0.0, 0.0, 34.128]], "symbols": ["Al", "P", "Al", "Sb", "Al", "Sb", "Al", "Sb", "Al", "Sb", "Ga", "Sb", "Al", "Sb", "Al", "Sb", "Al", "Sb", "Al", "Sb", "Al", "Sb", "Al", "Sb", "Al", "Sb", "Al", "Sb", "Al", "Sb", "Al", "Sb", "Al", "P", "Al", "Sb", "Al", "Sb", "Al", "Sb", "Al", "Sb", "Ga", "Sb", "Al", "Sb", "Al", "Sb", "Al", "Sb", "Al", "Sb", "Al", "Sb", "Al", "Sb", "Al", "Sb", "Al", "Sb", "Al", "Sb", "Al", "Sb", "Mg", "S", "Mg", "Te", "Mg", "Se", "Mg", "Te", "Mg", "S", "Mg", "Te", "Mg", "Te", "Mg", "S", "Mg", "S", "Mg", "Te", "Mg", "Te", "Mg", "S", "Mg", "Te", "Mg", "S", "Mg", "Te", "Mg", "S", "Mg", "S", "Mg", "Te", "Mg", "Se", "Mg", "Te", "Mg", "S", "Mg", "Te", "Mg", "Te", "Mg", "S", "Mg", "S", "Mg", "Te", "Mg", "Te", "Mg", "S", "Mg", "Te", "Mg", "S", "Mg", "Te", "Mg", "S"], "positions_A": [[-0.013, 0.253, 1.268], [8.716, 1.724, 3.218], [2.013, 3.136, 3.257], [2.14, 4.685, 1.103], [-0.002, 0.282, 5.206], [-0.001, 1.699, 7.513], [2.171, 3.239, 7.554], [2.157, 4.758, 5.382], [-0.002, 6.244, 1.119], [0.009, 7.888, 3.206], [2.173, 9.432, 3.208], [2.13, 10.994, 1.075], [0.004, 6.33, 5.374], [8.716, 7.89, 7.534], [2.156, 9.456, 7.537], [2.15, 10.997, 5.346], [4.373, 12.402, 1.167], [4.358, 1.751, 3.217], [6.701, 3.131, 3.226], [6.578, 4.68, 1.058], [4.358, 12.493, 5.353], [4.359, 1.706, 7.531], [6.546, 3.245, 7.534], [6.562, 4.763, 5.35], [4.361, 6.167, 1.197], [4.351, 7.892, 3.215], [6.546, 9.424, 3.217], [6.593, 10.975, 1.071], [4.356, 6.302, 5.352], [4.36, 7.89, 7.526], [6.561, 9.463, 7.559], [6.567, 11.0, 5.362], [-0.0, 0.298, 9.826], [8.718, 1.733, 11.805], [2.022, 3.141, 11.862], [2.153, 4.758, 9.731], [-0.01, 0.299, 13.77], [-0.014, 1.607, 16.085], [2.169, 3.11, 16.076], [2.156, 4.774, 14.004], [0.001, 6.332, 9.694], [0.009, 7.879, 11.862], [2.179, 9.416, 11.846], [2.147, 11.006, 9.724], [-0.008, 6.355, 14.047], [8.695, 7.877, 16.234], [2.154, 9.373, 16.064], [2.143, 11.02, 13.955], [4.359, 12.498, 9.709], [4.356, 1.741, 11.849], [6.694, 3.132, 11.849], [6.563, 4.76, 9.721], [4.364, 12.499, 13.988], [4.378, 1.626, 16.203], [6.553, 3.142, 16.073], [6.562, 4.774, 13.98], [4.356, 6.293, 9.69], [4.351, 7.884, 11.812], [6.54, 9.41, 11.895], [6.571, 11.009, 9.756], [4.367, 6.324, 13.954], [4.384, 7.913, 16.108], [6.565, 9.477, 16.245], [6.574, 11.014, 14.031], [8.529, -0.048, 18.343], [8.65, 1.267, 20.467], [2.186, 2.451, 20.369], [2.143, 4.437, 18.369], [8.702, 12.09, 22.437], [8.646, 1.25, 24.575], [2.045, 2.714, 24.577], [2.127, 4.379, 22.389], [8.724, 6.262, 18.483], [8.651, 7.671, 20.517], [1.989, 9.06, 20.613], [2.161, 10.744, 18.374], [8.517, 5.972, 22.337], [8.668, 7.661, 24.561], [2.178, 9.302, 24.43], [2.128, 10.741, 22.427], [4.563, 12.231, 18.389], [4.431, 1.253, 20.463], [6.538, 2.668, 20.584], [6.574, 4.456, 18.409], [4.376, 11.944, 22.31], [4.429, 1.268, 24.55], [6.68, 2.928, 24.439], [6.594, 4.363, 22.432], [4.352, 6.121, 18.219], [4.407, 7.676, 20.493], [6.709, 9.238, 20.405], [6.571, 10.693, 18.312], [4.556, 5.785, 22.512], [4.421, 7.671, 24.578], [6.557, 9.475, 24.591], [6.593, 10.722, 22.412], [8.529, -0.048, 26.837], [8.653, 1.277, 28.945], [2.182, 2.464, 28.841], [2.124, 4.356, 26.781], [8.709, 12.114, 30.947], [8.684, 1.359, 33.118], [2.054, 2.889, 33.132], [2.121, 4.388, 30.829], [8.726, 6.18, 26.91], [8.653, 7.662, 28.891], [1.982, 9.077, 29.047], [2.138, 10.739, 26.814], [8.518, 5.947, 30.704], [8.7, 7.628, 32.936], [2.164, 9.378, 32.932], [2.124, 10.749, 30.874], [4.563, 12.142, 26.913], [4.427, 1.264, 28.899], [6.541, 2.674, 29.023], [6.596, 4.38, 26.805], [4.365, 11.96, 30.758], [4.401, 1.381, 32.954], [6.682, 3.043, 32.945], [6.591, 4.364, 30.85], [4.351, 5.999, 26.775], [4.413, 7.681, 28.961], [6.723, 9.26, 28.792], [6.597, 10.73, 26.771], [4.547, 5.762, 30.972], [4.375, 7.623, 33.067], [6.552, 9.404, 32.883], [6.594, 10.744, 30.791]]}, "run_times": ["r²SCAN+rVV10 relaxation of a strained layer in VASP, 2 runs (32 atoms): 1,774 to 5,805 s each on 16 vCPUs (AMD EPYC, Intel Xeon).", "r²SCAN and HSE06 levels of a strained layer in VASP, 2 runs (32 atoms): 1,148 to 1,444 s each on 16 vCPUs (AMD EPYC).", "r²SCAN levels of a strained layer, without and with spin–orbit coupling, in VASP, 2 runs (32 atoms): 604 to 729 s each on 16 vCPUs (AMD EPYC).", "r²SCAN relaxation of the superlattice in VASP (128 atoms): 1,901 s on 60 vCPUs (Intel Xeon)."]}